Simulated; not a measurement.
{"formula": "In2S3", "space_group": "Fddd", "property": "band gap", "method": {"name": "HSE06, without phonons or spin–orbit coupling, but for the values that name the coupling", "program": "dft", "known_error": "In our tests on 150 semiconductors to which it gave 1 to 4 eV, HSE06 missed the measured gap by 0.3 eV on average, and was up to about 1 eV too narrow in ionic ones."}, "notes": ["HSE06's band edges were sought on its k-mesh, at points where the ground state's bands lie at or near their edges, and where its own levels pointed to a narrower gap. So a place that symmetry doesn't fix is usually taken from those bands, and is only rough.", "Coordinates of k are in the reciprocal axes of the conventional cell."], "structure": {"origin_choice": 2, "cell": {"a": 7.536, "b": 10.772, "c": 22.737}, "sites": [["In", "16g", 0.125, 0.125, 0.0464], ["In", "16g", 0.125, 0.125, 0.3747], ["S", "16e", 0.3744, 0.125, 0.125], ["S", "32h", 0.1191, 0.3634, 0.2052]], "relaxed_in": "r²SCAN", "starting_structure": "a calculated one from the Open Quantum Materials Database"}, "values": {"band_gap_eV": 1.84, "gap_type": "indirect", "valence_top_at": "Γ", "conduction_bottom_at": "zone-boundary point k = (0, 1, 0)", "least_direct_gap_eV": 1.94, "least_direct_gap_at": "near k = (0.07, 1, 1)", "band_gap_with_spin_orbit_eV": 1.85}, "measured": ["Measured on In2S3 (I41/amd): band gap 2.1 eV.", "Measured on In2S3 (β, I41/amd): band gap 2.0 eV (direct).", "Measured on In2S3 (β, I41/amd): smallest direct gap 2.03 eV (300 K, optical).", "Measured on In2S3 (β, I41/amd): smallest direct gap 2.0 eV (300 K, optical)."], "ground_state": {"method": "r²SCAN", "program": "dft", "energy_above_hull_meV_per_atom": 34, "band_gap_eV": 1.35, "magnetic_order": "none"}, "notes_on_the_results": {"notes": ["The gap with spin–orbit coupling is HSE06's, plus the 0.01 eV that the coupling adds to the gap in r²SCAN on this structure.", "The remaining notes are on the crystal's structure and ground state.", "The crystal lies 34 meV per atom above another structure of this formula, a measured one (COD 4000813) in space group I4_1/amd."]}, "run_times": {"this_property": ["HSE06 single point with band energies (20 atoms, 32 k-points, bands at 5 k-points): 37 s on 16 vCPUs (AMD EPYC).", "r²SCAN+SOC single point with band energies (20 atoms, 25 k-points, with a search for the band edges over many further k-points): 20 s on 16 vCPUs (AMD EPYC).", "Together these used 15 vCPU-minutes.", "Of these, the runs added for a study of the band edges with spin–orbit coupling (methods run: r²SCAN+SOC) used 5.3 vCPU-minutes.", "A calculation may also rest on runs that weren't added for it."]}}